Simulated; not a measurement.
{"formula": "V4Rh3Pt2", "space_group": "C2/m", "property": "magnetic moments under pressure", "method": {"name": "r²SCAN, from cells of slightly less and more volume with the shape and atoms relaxed, at 0 K", "program": "dft", "known_error": "In our tests of r²SCAN on three strongly magnetic metals, the net moment's fall with pressure was within 12% of the measured one in two of them, but three times too small in YFe₂, and in 29 crystals whose d ln m/d ln V was 1 or more, another meta-GGA found no magnetic order in half, and typically differed by a factor of two in the rest."}, "notes": ["The values leave out spin–orbit coupling.", "The remaining notes are on the crystal's structure and ground state.", "r²SCAN can give a metal moments that are too large, or that the real one lacks, and can choose the wrong order."], "caution": "The crystal's structure or ground state is in some doubt; see the notes after the results.", "structure": {"cell": {"a": 8.442, "b": 3.853, "c": 8.037, "beta": 106.72}, "sites": [["V", "4i", 0.0128, 0, 0.3433], ["V", "4i", 0.3343, 0, 0.1102], ["Rh", "2a", 0, 0, 0], ["Rh", "4i", 0.336, 0, 0.4373], ["Pt", "4i", 0.3326, 0, 0.7822]], "relaxed_in": "r²SCAN", "starting_structure": "a calculated one from the Alexandria database"}, "values": {"log_moment_slope_with_log_volume": 4.14, "hydrostatic_bulk_modulus_GPa": 224}, "ground_state": {"method": "r²SCAN", "program": "dft", "energy_above_hull_meV_per_atom": 57, "magnetic_order": "antiferromagnetic"}, "notes_on_the_results": {"notes": ["With 2% less and more volume (steps of 0.02 in ln V), and the shape and atoms relaxed, in the same magnetic order, the pressure changes by +4.70 and −4.27 GPa, which is a bulk modulus of 224 GPa. Each 1% of volume changes a by 0.28%, b by 0.38% and c by 0.32%, and the angles too.", "The integral of the spin density's size, which is 0.57 μB per atom, changes by −8.53% when squeezed and by +8.02% when stretched, so d ln m/d ln V is 4.14.", "The remaining notes are on the crystal's structure and ground state.", "In its magnetic order, a distortion strains the crystal by up to 0.2% and shifts atoms by up to 0.03 Å, which is averaged out in the structure that is given."]}, "run_times": {"this_property": ["r²SCAN relaxation in a fixed cell, 11 runs (18 atoms, 378 k-points, spin-polarised): from 2.1 min (3 steps) to 9.6 min (4 steps) on 16 vCPUs, summing to 58 min."]}}